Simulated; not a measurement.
{"material": "amorphous Al₀.₉Hf₀.₁O₁.₅₅ on 4H-SiC", "family": "amorphous insulators on GaN and silicon carbide", "design": {"channel": "4H-SiC", "host": "Al", "guest": "Hf", "share": 0.1, "nitrogen": 0}, "what": "one periodic stack of amorphous Al₀.₉Hf₀.₁O₁.₅₅ and 4H-SiC(0001), with two interfaces", "formula": "Al40Hf4C120H24O80Si120", "method": "Quenched from the melt with the learned potential PET-MAD, and partly relaxed in r²SCAN with the channel's inner planes held. The barriers use this stack's line-up, HSE06 edges for the channel, and dielectric-dependent PBE0 edges for the vibrating glass. The channel is two mirrored halves, whose backs are capped with hydrogen and face each other across a gap.", "check_against_measurements": {"summary": "Barriers for holes were compared with 18 photoemission values from three groups, mostly of simple oxides on GaN. A change of insulator within one group's values was 0.63 eV off, against 1.03 eV for predicting no change, but among the metal oxides alone it was hardly better than predicting no change. Barriers for electrons failed the same check (1.6 eV off, no better than no change), and oxynitrides, the interface's own dipole and the other properties are unchecked.", "properties": {"barrier for holes": {"bar": "missed, with an error in a change of 0.63 eV, where 0.5 was allowed and predicting no change gives 1.03", "least_change_taken_as_resolved": "0.65 eV"}}, "failed": {"barrier for electrons": "an error in a change of 1.63 eV, against a bar of 0.50 and 1.60 for predicting no change"}}, "caveats": ["The hybrid's gaps of these glasses can miss those of real films by about 2 eV either way. Silica's is 9.9 eV against a measured 8.9 (Afanas'ev and Stesmans, 2000), and MgO's barriers on GaN are 2.3 eV for holes and 0.1 for electrons, against a measured 1.2 and 2.8 (Supardan and colleagues, 2019)."], "caution": "Some of these results are doubtful; see the notes after them.", "against_photoemission": "This very pair wasn't compared. In the check's Al₂O₃ on 4H-SiC, the insulator's conduction edge over the channel's valence edge is 0.82 eV below one group's measured value, and the barrier for holes is 0.71 eV above one group's measured value. This design may miss by another amount.", "quench_ps": 13.8, "barriers_ev": {"electrons": 1.202, "holes": 2.767}, "r2scan_gap_at_one_k_point_ev": 3.014, "largest_force_left_ev_angstrom": 0.051, "structure_from_learned_potential": {"lattice_angstrom": [[9.228, 5.328, 0.0], [-9.228, 5.328, 0.0], [0.0, 0.0, 45.214]], "sites_fractional": [["Si", 0.9973, 0.4994, 0.6079], ["Si", 0.1728, 0.8365, 0.6062], ["Si", 0.0059, 0.0036, 0.6053], ["Si", 0.1615, 0.3311, 0.6088], ["Si", 0.3386, 0.6742, 0.6082], ["Si", 0.3373, 0.1709, 0.6057], ["Si", 0.5058, 0.5049, 0.6061], ["Si", 0.6689, 0.8358, 0.6043], ["Si", 0.5016, 0.0035, 0.6032], ["Si", 0.6648, 0.3339, 0.6053], ["Si", 0.8343, 0.6655, 0.6062], ["Si", 0.8301, 0.1686, 0.6071], ["C", 0.1668, 0.6664, 0.5939], ["C", 0.3336, 0.0024, 0.5913], ["C", 0.1698, 0.1714, 0.5923], ["C", 0.3325, 0.5015, 0.5953], ["C", 0.5011, 0.8354, 0.5911], ["C", 0.5012, 0.336, 0.5916], ["C", 0.6712, 0.6698, 0.5914], ["C", 0.8381, 0.0052, 0.5928], ["C", 0.6677, 0.1699, 0.5913], ["C", 0.8337, 0.4997, 0.5923], ["C", 0.0026, 0.8337, 0.5932], ["C", 0.9989, 0.3349, 0.5936], ["Si", 0.1665, 0.6663, 0.5511], ["Si", 0.3329, 0.0002, 0.5499], ["Si", 0.1673, 0.1682, 0.5506], ["Si", 0.3326, 0.5001, 0.5517], ["Si", 0.4996, 0.833, 0.55], ["Si", 0.5001, 0.3337, 0.5502], ["Si", 0.6675, 0.6669, 0.5501], ["Si", 0.8345, 0.0014, 0.5506], ["Si", 0.6673, 0.1676, 0.5499], ["Si", 0.8334, 0.4997, 0.5505], ["Si", 0.0002, 0.8331, 0.5507], ["Si", 0.9998, 0.3337, 0.5511], ["C", 0.1667, 0.5, 0.5366], ["C", 0.3333, 0.8333, 0.5366], ["C", 0.1667, 1.0, 0.5366], ["C", 0.3333, 0.3333, 0.5366], ["C", 0.5, 0.6667, 0.5366], ["C", 0.5, 0.1667, 0.5366], ["C", 0.6667, 0.5, 0.5366], ["C", 0.8333, 0.8333, 0.5366], ["C", 0.6667, 1.0, 0.5366], ["C", 0.8333, 0.3333, 0.5366], ["C", 0.0, 0.6667, 0.5366], ["C", 0.0, 0.1667, 0.5366], ["Si", 0.1667, 0.5, 0.4947], ["Si", 0.3333, 0.8333, 0.4947], ["Si", 0.1667, 1.0, 0.4947], ["Si", 0.3333, 0.3333, 0.4947], ["Si", 0.5, 0.6667, 0.4947], ["Si", 0.5, 0.1667, 0.4947], ["Si", 0.6667, 0.5, 0.4947], ["Si", 0.8333, 0.8333, 0.4947], ["Si", 0.6667, 1.0, 0.4947], ["Si", 0.8333, 0.3333, 0.4947], ["Si", 0.0, 0.6667, 0.4947], ["Si", 0.0, 0.1667, 0.4947], ["C", 0.1667, 0.6667, 0.4808], ["C", 0.3333, 0.0, 0.4808], ["C", 0.1667, 0.1667, 0.4808], ["C", 0.3333, 0.5, 0.4808], ["C", 0.5, 0.8333, 0.4808], ["C", 0.5, 0.3333, 0.4808], ["C", 0.6667, 0.6667, 0.4808], ["C", 0.8333, 0.0, 0.4808], ["C", 0.6667, 0.1667, 0.4808], ["C", 0.8333, 0.5, 0.4808], ["C", 0.0, 0.8333, 0.4808], ["C", 0.0, 0.3333, 0.4808], ["Si", 0.1667, 0.6667, 0.439], ["Si", 0.3333, 0.0, 0.439], ["Si", 0.1667, 0.1667, 0.439], ["Si", 0.3333, 0.5, 0.439], ["Si", 0.5, 0.8333, 0.439], ["Si", 0.5, 0.3333, 0.439], ["Si", 0.6667, 0.6667, 0.439], ["Si", 0.8333, 0.0, 0.439], ["Si", 0.6667, 0.1667, 0.439], ["Si", 0.8333, 0.5, 0.439], ["Si", 0.0, 0.8333, 0.439], ["Si", 0.0, 0.3333, 0.439], ["C", 1.0, 0.5, 0.4252], ["C", 0.1667, 0.8333, 0.4252], ["C", 0.0, 0.0, 0.4252], ["C", 0.1667, 0.3333, 0.4252], ["C", 0.3333, 0.6667, 0.4252], ["C", 0.3333, 0.1667, 0.4252], ["C", 0.5, 0.5, 0.4252], ["C", 0.6667, 0.8333, 0.4252], ["C", 0.5, 1.0, 0.4252], ["C", 0.6667, 0.3333, 0.4252], ["C", 0.8333, 0.6667, 0.4252], ["C", 0.8333, 0.1667, 0.4252], ["Si", 1.0, 0.5, 0.3834], ["Si", 0.1667, 0.8333, 0.3834], ["Si", 0.0, 0.0, 0.3834], ["Si", 0.1667, 0.3333, 0.3834], ["Si", 0.3333, 0.6667, 0.3834], ["Si", 0.3333, 0.1667, 0.3834], ["Si", 0.5, 0.5, 0.3834], ["Si", 0.6667, 0.8333, 0.3834], ["Si", 0.5, 1.0, 0.3834], ["Si", 0.6667, 0.3333, 0.3834], ["Si", 0.8333, 0.6667, 0.3834], ["Si", 0.8333, 0.1667, 0.3834], ["C", 0.1667, 0.6667, 0.3694], ["C", 0.3333, 0.0, 0.3694], ["C", 0.1667, 0.1667, 0.3694], ["C", 0.3333, 0.5, 0.3694], ["C", 0.5, 0.8333, 0.3694], ["C", 0.5, 0.3333, 0.3694], ["C", 0.6667, 0.6667, 0.3694], ["C", 0.8333, 0.0, 0.3694], ["C", 0.6667, 0.1667, 0.3694], ["C", 0.8333, 0.5, 0.3694], ["C", 0.0, 0.8333, 0.3694], ["C", 0.0, 0.3333, 0.3694], ["H", 0.1667, 0.6667, 0.3457], ["H", 0.3333, 0.0, 0.3457], ["H", 0.1667, 0.1667, 0.3457], ["H", 0.3333, 0.5, 0.3457], ["H", 0.5, 0.8333, 0.3457], ["H", 0.5, 0.3333, 0.3457], ["H", 0.6667, 0.6667, 0.3457], ["H", 0.8333, 0.0, 0.3457], ["H", 0.6667, 0.1667, 0.3457], ["H", 0.8333, 0.5, 0.3457], ["H", 0.0, 0.8333, 0.3457], ["H", 0.0, 0.3333, 0.3457], ["Si", 0.0003, 0.5037, 0.0007], ["Si", 0.1647, 0.8357, 0.0008], ["Si", 0.0038, 0.0088, 0.001], ["Si", 0.1659, 0.3415, 0.0016], ["Si", 0.3368, 0.6765, 0.9981], ["Si", 0.3295, 0.1749, 0.9975], ["Si", 0.5085, 0.5105, 0.9979], ["Si", 0.6745, 0.838, 0.0005], ["Si", 0.4997, 0.0051, 0.9994], ["Si", 0.6668, 0.3363, 0.9995], ["Si", 0.8361, 0.6694, 0.0025], ["Si", 0.8274, 0.1656, 0.0007], ["C", 0.1683, 0.6705, 0.0141], ["C", 0.3319, 0.0055, 0.0125], ["C", 0.1679, 0.1742, 0.0146], ["C", 0.3381, 0.5086, 0.0121], ["C", 0.5048, 0.8392, 0.0128], ["C", 0.4999, 0.3384, 0.012], ["C", 0.6703, 0.6713, 0.0148], ["C", 0.8359, 0.0052, 0.0146], ["C", 0.6645, 0.1692, 0.0141], ["C", 0.8335, 0.5016, 0.0145], ["C", 0.0017, 0.8394, 0.0142], ["C", 0.9955, 0.335, 0.014], ["Si", 0.1673, 0.6673, 0.0557], ["Si", 0.3331, 0.0013, 0.0551], ["Si", 0.1673, 0.168, 0.0559], ["Si", 0.3349, 0.5021, 0.0549], ["Si", 0.5006, 0.8341, 0.0551], ["Si", 0.4996, 0.3342, 0.0547], ["Si", 0.6667, 0.667, 0.0561], ["Si", 0.8337, 0.001, 0.0561], ["Si", 0.666, 0.1668, 0.0558], ["Si", 0.8331, 0.4998, 0.056], ["Si", 0.0006, 0.8346, 0.0561], ["Si", 0.9988, 0.3333, 0.0559], ["C", 0.1667, 0.5, 0.0695], ["C", 0.3333, 0.8333, 0.0695], ["C", 0.1667, 1.0, 0.0695], ["C", 0.3333, 0.3333, 0.0695], ["C", 0.5, 0.6667, 0.0695], ["C", 0.5, 0.1667, 0.0695], ["C", 0.6667, 0.5, 0.0695], ["C", 0.8333, 0.8333, 0.0695], ["C", 0.6667, 1.0, 0.0695], ["C", 0.8333, 0.3333, 0.0695], ["C", 0.0, 0.6667, 0.0695], ["C", 0.0, 0.1667, 0.0695], ["Si", 0.1667, 0.5, 0.1114], ["Si", 0.3333, 0.8333, 0.1114], ["Si", 0.1667, 1.0, 0.1114], ["Si", 0.3333, 0.3333, 0.1114], ["Si", 0.5, 0.6667, 0.1114], ["Si", 0.5, 0.1667, 0.1114], ["Si", 0.6667, 0.5, 0.1114], ["Si", 0.8333, 0.8333, 0.1114], ["Si", 0.6667, 1.0, 0.1114], ["Si", 0.8333, 0.3333, 0.1114], ["Si", 0.0, 0.6667, 0.1114], ["Si", 0.0, 0.1667, 0.1114], ["C", 0.1667, 0.6667, 0.1253], ["C", 0.3333, 0.0, 0.1253], ["C", 0.1667, 0.1667, 0.1253], ["C", 0.3333, 0.5, 0.1253], ["C", 0.5, 0.8333, 0.1253], ["C", 0.5, 0.3333, 0.1253], ["C", 0.6667, 0.6667, 0.1253], ["C", 0.8333, 0.0, 0.1253], ["C", 0.6667, 0.1667, 0.1253], ["C", 0.8333, 0.5, 0.1253], ["C", 0.0, 0.8333, 0.1253], ["C", 0.0, 0.3333, 0.1253], ["Si", 0.1667, 0.6667, 0.1671], ["Si", 0.3333, 0.0, 0.1671], ["Si", 0.1667, 0.1667, 0.1671], ["Si", 0.3333, 0.5, 0.1671], ["Si", 0.5, 0.8333, 0.1671], ["Si", 0.5, 0.3333, 0.1671], ["Si", 0.6667, 0.6667, 0.1671], ["Si", 0.8333, 0.0, 0.1671], ["Si", 0.6667, 0.1667, 0.1671], ["Si", 0.8333, 0.5, 0.1671], ["Si", 0.0, 0.8333, 0.1671], ["Si", 0.0, 0.3333, 0.1671], ["C", 1.0, 0.5, 0.1809], ["C", 0.1667, 0.8333, 0.1809], ["C", 0.0, 0.0, 0.1809], ["C", 0.1667, 0.3333, 0.1809], ["C", 0.3333, 0.6667, 0.1809], ["C", 0.3333, 0.1667, 0.1809], ["C", 0.5, 0.5, 0.1809], ["C", 0.6667, 0.8333, 0.1809], ["C", 0.5, 1.0, 0.1809], ["C", 0.6667, 0.3333, 0.1809], ["C", 0.8333, 0.6667, 0.1809], ["C", 0.8333, 0.1667, 0.1809], ["Si", 1.0, 0.5, 0.2227], ["Si", 0.1667, 0.8333, 0.2227], ["Si", 0.0, 0.0, 0.2227], ["Si", 0.1667, 0.3333, 0.2227], ["Si", 0.3333, 0.6667, 0.2227], ["Si", 0.3333, 0.1667, 0.2227], ["Si", 0.5, 0.5, 0.2227], ["Si", 0.6667, 0.8333, 0.2227], ["Si", 0.5, 1.0, 0.2227], ["Si", 0.6667, 0.3333, 0.2227], ["Si", 0.8333, 0.6667, 0.2227], ["Si", 0.8333, 0.1667, 0.2227], ["C", 0.1667, 0.6667, 0.2367], ["C", 0.3333, 0.0, 0.2367], ["C", 0.1667, 0.1667, 0.2367], ["C", 0.3333, 0.5, 0.2367], ["C", 0.5, 0.8333, 0.2367], ["C", 0.5, 0.3333, 0.2367], ["C", 0.6667, 0.6667, 0.2367], ["C", 0.8333, 0.0, 0.2367], ["C", 0.6667, 0.1667, 0.2367], ["C", 0.8333, 0.5, 0.2367], ["C", 0.0, 0.8333, 0.2367], ["C", 0.0, 0.3333, 0.2367], ["H", 0.1667, 0.6667, 0.2604], ["H", 0.3333, 0.0, 0.2604], ["H", 0.1667, 0.1667, 0.2604], ["H", 0.3333, 0.5, 0.2604], ["H", 0.5, 0.8333, 0.2604], ["H", 0.5, 0.3333, 0.2604], ["H", 0.6667, 0.6667, 0.2604], ["H", 0.8333, 0.0, 0.2604], ["H", 0.6667, 0.1667, 0.2604], ["H", 0.8333, 0.5, 0.2604], ["H", 0.0, 0.8333, 0.2604], ["H", 0.0, 0.3333, 0.2604], ["O", 0.0863, 0.7502, 0.8615], ["O", 0.0083, 0.027, 0.9646], ["O", 0.6875, 0.7355, 0.6936], ["O", 0.1896, 0.8488, 0.6433], ["Al", 0.9311, 0.9392, 0.7729], ["O", 0.5978, 0.509, 0.8378], ["Al", 0.879, 0.8378, 0.7025], ["Al", 0.0605, 0.1562, 0.6707], ["O", 0.6681, 0.4183, 0.7921], ["O", 0.6696, 0.1417, 0.791], ["O", 0.5769, 0.5645, 0.9002], ["O", 0.8104, 0.1723, 0.6432], ["O", 0.7831, 0.8931, 0.914], ["O", 0.1215, 0.0321, 0.784], ["Al", 0.2174, 0.5166, 0.857], ["O", 0.411, 0.2346, 0.8887], ["Al", 0.5915, 0.2456, 0.7771], ["Al", 0.3593, 0.8168, 0.777], ["O", 0.7903, 0.528, 0.6916], ["O", 0.6668, 0.8359, 0.6394], ["O", 0.3039, 0.1828, 0.9619], ["O", 0.9775, 0.144, 0.7673], ["O", 0.8185, 0.0986, 0.8672], ["Al", 0.9653, 0.6257, 0.6727], ["Al", 0.7612, 0.3888, 0.7189], ["O", 0.0077, 0.1795, 0.9239], ["O", 0.1265, 0.6419, 0.9184], ["Al", 0.7147, 0.2249, 0.9408], ["Al", 0.6476, 0.7051, 0.7769], ["Al", 0.3652, 0.5412, 0.755], ["O", 0.0128, 0.8079, 0.6864], ["O", 0.2041, 0.819, 0.799], ["O", 0.198, 0.1169, 0.6874], ["Al", 0.4092, 0.8641, 0.6643], ["O", 0.1268, 0.3072, 0.6451], ["O", 0.8509, 0.6684, 0.9661], ["Al", 0.7035, 0.894, 0.6744], ["O", 0.4704, 0.8862, 0.8124], ["O", 0.5342, 0.5116, 0.641], ["Al", 0.3919, 0.2263, 0.679], ["Al", 0.4033, 0.3924, 0.8928], ["O", 0.8001, 0.1402, 0.9633], ["O", 0.4651, 0.0044, 0.8589], ["O", 0.2668, 0.3562, 0.755], ["O", 0.2663, 0.3699, 0.9169], ["O", 0.2728, 0.65, 0.7554], ["O", 0.3588, 0.5736, 0.71], ["O", 0.8221, 0.4913, 0.8677], ["Al", 0.2115, 0.7633, 0.8891], ["O", 0.6022, 0.2425, 0.7387], ["O", 0.7119, 0.8471, 0.9646], ["O", 0.2577, 0.3009, 0.8135], ["O", 0.3723, 0.4871, 0.8593], ["Al", 0.7297, 0.4459, 0.8318], ["O", 0.0278, 0.2578, 0.6991], ["Al", 0.1746, 0.2147, 0.9433], ["O", 0.6314, 0.1655, 0.9057], ["Al", 0.9056, 0.6763, 0.8766], ["Al", 0.5225, 0.5748, 0.7064], ["O", 0.1579, 0.8214, 0.9634], ["O", 0.7476, 0.0855, 0.7345], ["O", 0.4745, 0.5991, 0.7953], ["Al", 0.7801, 0.9236, 0.8755], ["O", 0.3382, 0.1662, 0.6417], ["O", 0.8113, 0.7688, 0.8649], ["O", 0.8974, 0.6891, 0.9153], ["Al", 0.1624, 0.229, 0.7809], ["O", 0.0649, 0.4088, 0.8795], ["Hf", 0.7084, 0.6847, 0.9357], ["O", 0.8861, 0.9987, 0.6851], ["O", 0.5082, 0.4103, 0.6909], ["O", 0.5466, 0.5449, 0.9626], ["O", 0.7503, 0.8973, 0.7862], ["O", 0.3173, 0.7041, 0.871], ["O", 0.4918, 0.1374, 0.6874], ["O", 0.8705, 0.4963, 0.747], ["O", 0.6567, 0.3296, 0.6426], ["O", 0.8341, 0.6425, 0.6427], ["O", 0.5052, 0.0163, 0.6394], ["Al", 0.9258, 0.1199, 0.7276], ["O", 0.0032, 0.511, 0.9643], ["Al", 0.6546, 0.17, 0.6635], ["Hf", 0.087, 0.4132, 0.9255], ["O", 0.0737, 0.5582, 0.6952], ["Al", 0.0942, 0.6756, 0.8238], ["Al", 0.6635, 0.4918, 0.6617], ["O", 0.3329, 0.8316, 0.7004], ["Al", 0.3308, 0.8548, 0.9469], ["O", 0.5266, 0.8829, 0.7559], ["Al", 0.5457, 0.0884, 0.8233], ["Al", 0.2648, 0.9981, 0.7857], ["Al", 0.4179, 0.4529, 0.8212], ["Al", 0.2456, 0.6497, 0.7147], ["O", 0.1658, 0.5621, 0.8248], ["O", 0.673, 0.3272, 0.9638], ["O", 0.8754, 0.3409, 0.9199], ["Al", 0.8364, 0.5653, 0.7776], ["O", 0.9847, 0.4951, 0.6451], ["O", 0.352, 0.7056, 0.6438], ["Hf", 0.5152, 0.0204, 0.7237], ["O", 0.6785, 0.2592, 0.8416], ["O", 0.7955, 0.291, 0.6906], ["O", 0.1529, 0.3454, 0.9657], ["Al", 0.1404, 0.9591, 0.6637], ["Al", 0.6142, 0.6417, 0.8637], ["Al", 0.4544, 0.0984, 0.8914], ["O", 0.5927, 0.9638, 0.6843], ["O", 0.3372, 0.7029, 0.9622], ["Al", 0.4615, 0.8377, 0.8499], ["O", 0.5586, 0.6068, 0.7447], ["O", 0.0323, 0.0113, 0.6417], ["Al", 0.9836, 0.3756, 0.6776], ["O", 0.9268, 0.9409, 0.7342], ["O", 0.6004, 0.8033, 0.8607], ["O", 0.3483, 0.9665, 0.7546], ["O", 0.3289, 0.9222, 0.9102], ["O", 0.4327, 0.1387, 0.8011], ["Al", 0.0002, 0.6593, 0.944], ["Hf", 0.8213, 0.2821, 0.8762], ["Al", 0.8637, 0.0261, 0.9432], ["O", 0.8282, 0.7269, 0.7757], ["O", 0.4887, 0.0039, 0.9628], ["O", 0.9099, 0.5802, 0.8136], ["Al", 0.698, 0.0163, 0.7711]]}, "structure_after_r2scan": {"lattice_angstrom": [[9.228, 5.328, 0.0], [-9.228, 5.328, 0.0], [0.0, 0.0, 45.214]], "sites_fractional": [["Si", 0.9959, 0.4958, 0.6074], ["Si", 0.1731, 0.8341, 0.606], ["Si", 0.0044, 0.9986, 0.6054], ["Si", 0.1589, 0.3262, 0.609], ["Si", 0.3371, 0.6698, 0.6079], ["Si", 0.3369, 0.1689, 0.6057], ["Si", 0.5045, 0.5013, 0.6064], ["Si", 0.6682, 0.832, 0.6043], ["Si", 0.5009, 0.9994, 0.6031], ["Si", 0.6633, 0.3297, 0.6051], ["Si", 0.832, 0.6602, 0.6065], ["Si", 0.8302, 0.1657, 0.607], ["C", 0.1659, 0.6637, 0.5937], ["C", 0.3338, 0.0003, 0.5913], ["C", 0.1681, 0.1673, 0.5925], ["C", 0.3311, 0.4973, 0.5955], ["C", 0.5006, 0.832, 0.5911], ["C", 0.5006, 0.3336, 0.5914], ["C", 0.6697, 0.6664, 0.5914], ["C", 0.8374, 0.002, 0.5928], ["C", 0.667, 0.1663, 0.5913], ["C", 0.8322, 0.4959, 0.5921], ["C", 0.0013, 0.8295, 0.5934], ["C", 0.9983, 0.3319, 0.5933], ["Si", 0.1663, 0.6658, 0.5511], ["Si", 0.333, 0.0, 0.55], ["Si", 0.1671, 0.1676, 0.5507], ["Si", 0.3324, 0.4991, 0.5518], ["Si", 0.4996, 0.8324, 0.55], ["Si", 0.5001, 0.3334, 0.5502], ["Si", 0.6674, 0.6662, 0.5503], ["Si", 0.8345, 0.001, 0.5507], ["Si", 0.6671, 0.167, 0.55], ["Si", 0.833, 0.4991, 0.5505], ["Si", 0.9999, 0.8322, 0.5508], ["Si", 0.9998, 0.3332, 0.5511], ["C", 0.1667, 0.5, 0.5366], ["C", 0.3333, 0.8333, 0.5366], ["C", 0.1667, 1.0, 0.5366], ["C", 0.3333, 0.3333, 0.5366], ["C", 0.5, 0.6667, 0.5366], ["C", 0.5, 0.1667, 0.5366], ["C", 0.6667, 0.5, 0.5366], ["C", 0.8333, 0.8333, 0.5366], ["C", 0.6667, 1.0, 0.5366], ["C", 0.8333, 0.3333, 0.5366], ["C", 0.0, 0.6667, 0.5366], ["C", 0.0, 0.1667, 0.5366], ["Si", 0.1667, 0.5, 0.4947], ["Si", 0.3333, 0.8333, 0.4947], ["Si", 0.1667, 1.0, 0.4947], ["Si", 0.3333, 0.3333, 0.4947], ["Si", 0.5, 0.6667, 0.4947], ["Si", 0.5, 0.1667, 0.4947], ["Si", 0.6667, 0.5, 0.4947], ["Si", 0.8333, 0.8333, 0.4947], ["Si", 0.6667, 1.0, 0.4947], ["Si", 0.8333, 0.3333, 0.4947], ["Si", 0.0, 0.6667, 0.4947], ["Si", 0.0, 0.1667, 0.4947], ["C", 0.1667, 0.6667, 0.4808], ["C", 0.3333, 0.0, 0.4808], ["C", 0.1667, 0.1667, 0.4808], ["C", 0.3333, 0.5, 0.4808], ["C", 0.5, 0.8333, 0.4808], ["C", 0.5, 0.3333, 0.4808], ["C", 0.6667, 0.6667, 0.4808], ["C", 0.8333, 0.0, 0.4808], ["C", 0.6667, 0.1667, 0.4808], ["C", 0.8333, 0.5, 0.4808], ["C", 0.0, 0.8333, 0.4808], ["C", 0.0, 0.3333, 0.4808], ["Si", 0.1667, 0.6667, 0.439], ["Si", 0.3333, 0.0, 0.439], ["Si", 0.1667, 0.1667, 0.439], ["Si", 0.3333, 0.5, 0.439], ["Si", 0.5, 0.8333, 0.439], ["Si", 0.5, 0.3333, 0.439], ["Si", 0.6667, 0.6667, 0.439], ["Si", 0.8333, 0.0, 0.439], ["Si", 0.6667, 0.1667, 0.439], ["Si", 0.8333, 0.5, 0.439], ["Si", 0.0, 0.8333, 0.439], ["Si", 0.0, 0.3333, 0.439], ["C", 1.0, 0.5, 0.4252], ["C", 0.1667, 0.8333, 0.4252], ["C", 0.0, 0.0, 0.4252], ["C", 0.1667, 0.3333, 0.4252], ["C", 0.3333, 0.6667, 0.4252], ["C", 0.3333, 0.1667, 0.4252], ["C", 0.5, 0.5, 0.4252], ["C", 0.6667, 0.8333, 0.4252], ["C", 0.5, 1.0, 0.4252], ["C", 0.6667, 0.3333, 0.4252], ["C", 0.8333, 0.6667, 0.4252], ["C", 0.8333, 0.1667, 0.4252], ["Si", 1.0, 0.5, 0.3834], ["Si", 0.1667, 0.8333, 0.3834], ["Si", 0.0, 0.0, 0.3834], ["Si", 0.1667, 0.3333, 0.3834], ["Si", 0.3333, 0.6667, 0.3834], ["Si", 0.3333, 0.1667, 0.3834], ["Si", 0.5, 0.5, 0.3834], ["Si", 0.6667, 0.8333, 0.3834], ["Si", 0.5, 1.0, 0.3834], ["Si", 0.6667, 0.3333, 0.3834], ["Si", 0.8333, 0.6667, 0.3834], ["Si", 0.8333, 0.1667, 0.3834], ["C", 0.1667, 0.6667, 0.3694], ["C", 0.3333, 0.0, 0.3694], ["C", 0.1667, 0.1667, 0.3694], ["C", 0.3333, 0.5, 0.3694], ["C", 0.5, 0.8333, 0.3694], ["C", 0.5, 0.3333, 0.3694], ["C", 0.6667, 0.6667, 0.3694], ["C", 0.8333, 0.0, 0.3694], ["C", 0.6667, 0.1667, 0.3694], ["C", 0.8333, 0.5, 0.3694], ["C", 0.0, 0.8333, 0.3694], ["C", 0.0, 0.3333, 0.3694], ["H", 0.1667, 0.6667, 0.3457], ["H", 0.3333, 0.0, 0.3457], ["H", 0.1667, 0.1667, 0.3457], ["H", 0.3333, 0.5, 0.3457], ["H", 0.5, 0.8333, 0.3457], ["H", 0.5, 0.3333, 0.3457], ["H", 0.6667, 0.6667, 0.3457], ["H", 0.8333, 0.0, 0.3457], ["H", 0.6667, 0.1667, 0.3457], ["H", 0.8333, 0.5, 0.3457], ["H", 0.0, 0.8333, 0.3457], ["H", 0.0, 0.3333, 0.3457], ["Si", 0.9978, 0.4983, 0.0008], ["Si", 0.1624, 0.8307, 0.0004], ["Si", 0.0016, 0.0039, 0.0011], ["Si", 0.1635, 0.3364, 0.0013], ["Si", 0.3347, 0.6723, 0.9982], ["Si", 0.3272, 0.1698, 0.9974], ["Si", 0.5058, 0.5052, 0.9981], ["Si", 0.6722, 0.8332, 0.0003], ["Si", 0.4985, 0.0015, 0.9993], ["Si", 0.665, 0.3317, 0.9992], ["Si", 0.834, 0.6652, 0.0023], ["Si", 0.8255, 0.1603, 0.0006], ["C", 0.166, 0.6662, 0.0141], ["C", 0.3301, 0.0011, 0.0123], ["C", 0.166, 0.1702, 0.0146], ["C", 0.3355, 0.5042, 0.0119], ["C", 0.5034, 0.8357, 0.0128], ["C", 0.4983, 0.3339, 0.0119], ["C", 0.6682, 0.6671, 0.0147], ["C", 0.834, 0.0005, 0.0146], ["C", 0.6633, 0.1655, 0.014], ["C", 0.8315, 0.4977, 0.0145], ["C", 0.0001, 0.8353, 0.0141], ["C", 0.994, 0.3305, 0.0139], ["Si", 0.1668, 0.6666, 0.0556], ["Si", 0.3327, 0.0004, 0.0549], ["Si", 0.1669, 0.1673, 0.0558], ["Si", 0.3344, 0.5013, 0.0548], ["Si", 0.5007, 0.8336, 0.0551], ["Si", 0.4993, 0.3333, 0.0546], ["Si", 0.6665, 0.6664, 0.056], ["Si", 0.8334, 0.0002, 0.056], ["Si", 0.6658, 0.1662, 0.0557], ["Si", 0.8326, 0.499, 0.0559], ["Si", 0.0004, 0.8339, 0.0559], ["Si", 0.9983, 0.3324, 0.0558], ["C", 0.1667, 0.5, 0.0695], ["C", 0.3333, 0.8333, 0.0695], ["C", 0.1667, 1.0, 0.0695], ["C", 0.3333, 0.3333, 0.0695], ["C", 0.5, 0.6667, 0.0695], ["C", 0.5, 0.1667, 0.0695], ["C", 0.6667, 0.5, 0.0695], ["C", 0.8333, 0.8333, 0.0695], ["C", 0.6667, 1.0, 0.0695], ["C", 0.8333, 0.3333, 0.0695], ["C", 0.0, 0.6667, 0.0695], ["C", 0.0, 0.1667, 0.0695], ["Si", 0.1667, 0.5, 0.1114], ["Si", 0.3333, 0.8333, 0.1114], ["Si", 0.1667, 1.0, 0.1114], ["Si", 0.3333, 0.3333, 0.1114], ["Si", 0.5, 0.6667, 0.1114], ["Si", 0.5, 0.1667, 0.1114], ["Si", 0.6667, 0.5, 0.1114], ["Si", 0.8333, 0.8333, 0.1114], ["Si", 0.6667, 1.0, 0.1114], ["Si", 0.8333, 0.3333, 0.1114], ["Si", 0.0, 0.6667, 0.1114], ["Si", 0.0, 0.1667, 0.1114], ["C", 0.1667, 0.6667, 0.1253], ["C", 0.3333, 0.0, 0.1253], ["C", 0.1667, 0.1667, 0.1253], ["C", 0.3333, 0.5, 0.1253], ["C", 0.5, 0.8333, 0.1253], ["C", 0.5, 0.3333, 0.1253], ["C", 0.6667, 0.6667, 0.1253], ["C", 0.8333, 0.0, 0.1253], ["C", 0.6667, 0.1667, 0.1253], ["C", 0.8333, 0.5, 0.1253], ["C", 0.0, 0.8333, 0.1253], ["C", 0.0, 0.3333, 0.1253], ["Si", 0.1667, 0.6667, 0.1671], ["Si", 0.3333, 0.0, 0.1671], ["Si", 0.1667, 0.1667, 0.1671], ["Si", 0.3333, 0.5, 0.1671], ["Si", 0.5, 0.8333, 0.1671], ["Si", 0.5, 0.3333, 0.1671], ["Si", 0.6667, 0.6667, 0.1671], ["Si", 0.8333, 0.0, 0.1671], ["Si", 0.6667, 0.1667, 0.1671], ["Si", 0.8333, 0.5, 0.1671], ["Si", 0.0, 0.8333, 0.1671], ["Si", 0.0, 0.3333, 0.1671], ["C", 1.0, 0.5, 0.1809], ["C", 0.1667, 0.8333, 0.1809], ["C", 0.0, 0.0, 0.1809], ["C", 0.1667, 0.3333, 0.1809], ["C", 0.3333, 0.6667, 0.1809], ["C", 0.3333, 0.1667, 0.1809], ["C", 0.5, 0.5, 0.1809], ["C", 0.6667, 0.8333, 0.1809], ["C", 0.5, 1.0, 0.1809], ["C", 0.6667, 0.3333, 0.1809], ["C", 0.8333, 0.6667, 0.1809], ["C", 0.8333, 0.1667, 0.1809], ["Si", 1.0, 0.5, 0.2227], ["Si", 0.1667, 0.8333, 0.2227], ["Si", 0.0, 0.0, 0.2227], ["Si", 0.1667, 0.3333, 0.2227], ["Si", 0.3333, 0.6667, 0.2227], ["Si", 0.3333, 0.1667, 0.2227], ["Si", 0.5, 0.5, 0.2227], ["Si", 0.6667, 0.8333, 0.2227], ["Si", 0.5, 1.0, 0.2227], ["Si", 0.6667, 0.3333, 0.2227], ["Si", 0.8333, 0.6667, 0.2227], ["Si", 0.8333, 0.1667, 0.2227], ["C", 0.1667, 0.6667, 0.2367], ["C", 0.3333, 0.0, 0.2367], ["C", 0.1667, 0.1667, 0.2367], ["C", 0.3333, 0.5, 0.2367], ["C", 0.5, 0.8333, 0.2367], ["C", 0.5, 0.3333, 0.2367], ["C", 0.6667, 0.6667, 0.2367], ["C", 0.8333, 0.0, 0.2367], ["C", 0.6667, 0.1667, 0.2367], ["C", 0.8333, 0.5, 0.2367], ["C", 0.0, 0.8333, 0.2367], ["C", 0.0, 0.3333, 0.2367], ["H", 0.1667, 0.6667, 0.2604], ["H", 0.3333, 0.0, 0.2604], ["H", 0.1667, 0.1667, 0.2604], ["H", 0.3333, 0.5, 0.2604], ["H", 0.5, 0.8333, 0.2604], ["H", 0.5, 0.3333, 0.2604], ["H", 0.6667, 0.6667, 0.2604], ["H", 0.8333, 0.0, 0.2604], ["H", 0.6667, 0.1667, 0.2604], ["H", 0.8333, 0.5, 0.2604], ["H", 0.0, 0.8333, 0.2604], ["H", 0.0, 0.3333, 0.2604], ["O", 0.0785, 0.725, 0.8614], ["O", 0.0047, 0.0191, 0.9646], ["O", 0.6768, 0.7129, 0.693], ["O", 0.1947, 0.8474, 0.6432], ["Al", 0.921, 0.9114, 0.7729], ["O", 0.5873, 0.4812, 0.8379], ["Al", 0.8675, 0.8111, 0.7024], ["Al", 0.0561, 0.141, 0.6706], ["O", 0.6602, 0.3911, 0.7924], ["O", 0.6599, 0.1146, 0.7907], ["O", 0.5692, 0.542, 0.9001], ["O", 0.813, 0.1716, 0.6434], ["O", 0.7773, 0.8747, 0.9136], ["O", 0.1119, 0.0055, 0.7835], ["Al", 0.2082, 0.4913, 0.8572], ["O", 0.4044, 0.2122, 0.8882], ["Al", 0.5822, 0.2193, 0.7771], ["Al", 0.3512, 0.7916, 0.7766], ["O", 0.7831, 0.5115, 0.6919], ["O", 0.6694, 0.8306, 0.6393], ["O", 0.2989, 0.1729, 0.962], ["O", 0.968, 0.1176, 0.7665], ["O", 0.8091, 0.0736, 0.8669], ["Al", 0.9577, 0.6037, 0.6733], ["Al", 0.7537, 0.3693, 0.7189], ["O", 0.9974, 0.1631, 0.9238], ["O", 0.1161, 0.6217, 0.918], ["Al", 0.7021, 0.2064, 0.9412], ["Al", 0.6374, 0.6788, 0.777], ["Al", 0.355, 0.5152, 0.7547], ["O", 0.0055, 0.7868, 0.6865], ["O", 0.1946, 0.7922, 0.7987], ["O", 0.1922, 0.0991, 0.6873], ["Al", 0.3999, 0.8546, 0.664], ["O", 0.1174, 0.2952, 0.6453], ["O", 0.8485, 0.6624, 0.9659], ["Al", 0.6944, 0.874, 0.6749], ["O", 0.4605, 0.8592, 0.8122], ["O", 0.5321, 0.506, 0.6413], ["Al", 0.3859, 0.209, 0.679], ["Al", 0.3953, 0.3694, 0.8929], ["O", 0.7942, 0.128, 0.9636], ["O", 0.4576, 0.9784, 0.8588], ["O", 0.2579, 0.3299, 0.7544], ["O", 0.2572, 0.3483, 0.9164], ["O", 0.2644, 0.6249, 0.7549], ["O", 0.3482, 0.5485, 0.7094], ["O", 0.8118, 0.4658, 0.8678], ["Al", 0.205, 0.7412, 0.8891], ["O", 0.5953, 0.2202, 0.7386], ["O", 0.7085, 0.8378, 0.9644], ["O", 0.2463, 0.2739, 0.813], ["O", 0.3619, 0.4604, 0.8592], ["Al", 0.7197, 0.4186, 0.832], ["O", 0.0159, 0.235, 0.6988], ["Al", 0.1651, 0.199, 0.9435], ["O", 0.6225, 0.1419, 0.9058], ["Al", 0.8975, 0.6513, 0.8764], ["Al", 0.5127, 0.5529, 0.7061], ["O", 0.1548, 0.8127, 0.9629], ["O", 0.7387, 0.0601, 0.7341], ["O", 0.4639, 0.5703, 0.7951], ["Al", 0.7717, 0.8988, 0.8749], ["O", 0.341, 0.1695, 0.6414], ["O", 0.8042, 0.7448, 0.8645], ["O", 0.8893, 0.668, 0.915], ["Al", 0.1524, 0.2022, 0.7802], ["O", 0.054, 0.3863, 0.8796], ["Hf", 0.7021, 0.6691, 0.9356], ["O", 0.8784, 0.9765, 0.6857], ["O", 0.5028, 0.392, 0.6907], ["O", 0.5415, 0.5356, 0.9627], ["O", 0.741, 0.8714, 0.786], ["O", 0.3092, 0.6789, 0.8715], ["O", 0.4821, 0.1159, 0.6871], ["O", 0.8628, 0.4735, 0.7472], ["O", 0.6536, 0.3208, 0.6425], ["O", 0.8289, 0.6318, 0.6429], ["O", 0.5059, 0.0081, 0.6394], ["Al", 0.9158, 0.0923, 0.7268], ["O", 0.9974, 0.5006, 0.9645], ["Al", 0.6491, 0.1594, 0.663], ["Hf", 0.0746, 0.3945, 0.9256], ["O", 0.0645, 0.5341, 0.6948], ["Al", 0.0861, 0.6495, 0.8237], ["Al", 0.6584, 0.4806, 0.6617], ["O", 0.3234, 0.8098, 0.7003], ["Al", 0.3299, 0.8495, 0.9471], ["O", 0.5185, 0.8583, 0.7555], ["Al", 0.5375, 0.0615, 0.8231], ["Al", 0.2558, 0.9719, 0.7856], ["Al", 0.4068, 0.4252, 0.8213], ["Al", 0.237, 0.6264, 0.714], ["O", 0.1594, 0.5377, 0.8249], ["O", 0.67, 0.3187, 0.9636], ["O", 0.8641, 0.3216, 0.9201], ["Al", 0.8277, 0.5392, 0.7781], ["O", 0.9799, 0.4853, 0.6445], ["O", 0.3491, 0.6983, 0.6434], ["Hf", 0.5094, 0.9984, 0.7236], ["O", 0.6699, 0.2324, 0.8415], ["O", 0.7867, 0.2737, 0.6905], ["O", 0.1474, 0.3341, 0.9654], ["Al", 0.1287, 0.939, 0.6646], ["Al", 0.6071, 0.6165, 0.8635], ["Al", 0.4476, 0.0761, 0.8906], ["O", 0.5828, 0.9429, 0.6843], ["O", 0.3366, 0.6995, 0.9624], ["Al", 0.452, 0.8104, 0.8497], ["O", 0.5487, 0.5839, 0.7443], ["O", 0.0296, 0.0005, 0.6419], ["Al", 0.9724, 0.3505, 0.6756], ["O", 0.9141, 0.911, 0.7343], ["O", 0.5919, 0.7771, 0.8603], ["O", 0.3412, 0.9424, 0.7547], ["O", 0.3213, 0.9027, 0.9098], ["O", 0.4238, 0.112, 0.8012], ["Al", 0.9956, 0.647, 0.9439], ["Hf", 0.8122, 0.2572, 0.8765], ["Al", 0.8551, 0.0097, 0.9432], ["O", 0.817, 0.6992, 0.7762], ["O", 0.4883, 0.0013, 0.9625], ["O", 0.9013, 0.5536, 0.814], ["Al", 0.6902, 0.9909, 0.7708]]}, "definitions": "The barrier for holes is the channel's valence edge less the insulator's, and that for electrons is the insulator's conduction edge less the channel's. By our own rule, the glass's valence edge passes over one filled level for every 20 anions, which in oxides usually puts it 0.2 to 0.7 eV under the highest, and with nitrogen can put it further. Its conduction edge passes over up to as many empty levels that are spread over fewer than ten atoms.", "notes_on_the_results": {"known_limit": "Against 12 measured cases on GaN and SiC, ten of this method's conduction edges were within about 0.8 eV, as often high as low. MgO's was about 3 eV too low, and that of an oxide of Al and Ti 1.5 eV too high. So a change in the barrier for electrons between insulators was no better than predicting none. "}, "run_times": ["r²SCAN and HSE06 on the channel's crystal (8 atoms): 8 s on 16 vCPUs (Intel Xeon).", "melt, quench and vibrations of the glass with PET-MAD, 6 runs (120 atoms): 1,011 to 3,952 s each on 4 vCPUs (AMD EPYC, Intel Xeon).", "r²SCAN relaxation of the glass in the DFT code, 6 runs (120 atoms): 106 to 282 s each on 16 vCPUs (AMD EPYC, Intel Xeon).", "levels of the glass in the DFT code, once with HSE06 and twice with dielectric-dependent PBE0, 6 runs (120 atoms): 231 to 403 s each on 16 vCPUs (AMD EPYC, Intel Xeon).", "melt and quench of the insulator on the channel with PET-MAD, 10 runs (292 atoms): 926 to 2,354 s each on 16 vCPUs (AMD EPYC, Intel Xeon).", "r²SCAN relaxation of the stack in the DFT code, 10 runs (388 atoms): 175 to 316 s each on 16 vCPUs (AMD EPYC, Intel Xeon)."]}